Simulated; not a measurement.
{"formula": "Sr2GdTaO6", "space_group": "P2_1/c", "property": "Bader charges", "method": {"name": "r²SCAN, with Bader's analysis of the density", "program": "our DFT code", "known_error": "In our tests on over 100 crystals, our DFT code's and VASP's mean charges of an element differed by 0.01 e in the median, and by about 0.3 e at most, in perchlorates, where our DFT code's match a calculation with all the electrons."}, "notes": ["A Bader charge is not an oxidation state: in a salt it's usually smaller, and in an alloy it also counts how the atoms share the space.", "Our own script averages the atoms' charges, and gives any maximum of the density on a bond between two like atoms of a non-metal or metalloid to those atoms.", "The values leave out spin–orbit coupling.", "The remaining notes are on the crystal's structure and ground state.", "In a wide-gap oxide of Ti, V, Nb, Ta, Mo or W, the gap in r²SCAN is typically 0 to 15% below the measured edge of absorption, by our tests.", "r²SCAN can choose the wrong magnetic order, or give one to a crystal that really has none."], "caution": "The crystal's structure or ground state is in some doubt; see the notes after the results.", "structure": {"cell": {"a": 5.831, "b": 5.932, "c": 10.119, "beta": 124.95}, "sites": [["Sr", "4e", 0.259, 0.0398, 0.7494], ["Gd", "2a", 0, 0, 0], ["Ta", "2d", 0.5, 0, 0.5], ["O", "4e", 0.1819, 0.0278, 0.2679], ["O", "4e", 0.2697, 0.6929, 0.0434], ["O", "4e", 0.3588, 0.2261, 0.0484]], "relaxed_in": "r²SCAN", "starting_structure": "a calculated one from the Materials Project"}, "values": {"mean_charges_e": {"Sr": 1.62, "Gd": 2.12, "Ta": 3.01, "O": -1.39}, "mean_basin_volumes_Å3": {"Sr": 16.6, "Gd": 14.1, "Ta": 9.0, "O": 14.5}}, "ground_state": {"method": "r²SCAN", "program": "our DFT code", "energy_above_hull_meV_per_atom": 0, "magnetic_order": "ferromagnetic", "kind_of_order_is_decided_in_this_method": false}, "notes_on_the_results": {"notes": ["The remaining notes are on the crystal's structure and ground state.", "The magnetic order is undecided, since the lowest states are too close to rank with confidence.", "The gap depends on the order: in r²SCAN and on the same k-points, another state, with opposed spins and no net moment, has a gap that is 0.14 eV wider."]}, "run_times": {"this_property": ["Our DFT code, r²SCAN single point with Bader charges (20 atoms, 150 k-points, spin-polarised): 29 s on 16 vCPUs (AMD EPYC)."]}}